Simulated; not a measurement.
{"formula": "Y6ZnSe2S3", "space_group": "C2/m", "property": "orbital make-up of the electronic states", "method": {"name": "r²SCAN, with Löwdin's projections of the states", "program": "our DFT code", "known_error": "In our tests on 61 crystals, our DFT code and VASP agreed within 0.05 eV on a centre and 1 point on a share nine times in ten, but another choice of orbitals often changes a share by 10 to 60% of itself, and typically moves a centre by 0.1 eV, or by 0.3 for an early metal's d and 0.7 for a metal's p."}, "notes": ["Our DFT code projects the states on free atoms' orbitals, made orthogonal by Löwdin's method, and our own script averages over energy, so counts and shares are approximate.", "A shell's centre is the mean energy of the middle 80% of its filled states, over all its element's atoms, and its marks are the means around their 10% and 90% points. Its count includes its share of the bonds, so a formally empty shell has one too.", "In our tests against measurement (in arXiv:1505.05245 and arXiv:2007.11150), r²SCAN put the d states of Zn and Cd 1.6 to 3.2 eV too high.", "Energies are from the Fermi level, and states are counted down to −17 eV. A shell may have gaps between its marks, so its centre is a mean and needn't be a level. Weight in a distant band can pull a mark far out, and the centre too.", "Densities of states are of both spins, and are converged to about 5%, except beside narrow peaks and in dips. Those at the Fermi level are averaged over about 0.1 eV, so beside a steep edge they take in its tail.", "The rest of the states lies in shells that aren't named, such as most elements' outer s, or in no orbital, as between the atoms. Most metals' empty p shells aren't projected on, so their neighbours' counts and shares take in part of that weight.", "The d shell of Y is wide enough to take in part of the neighbours' states, so its weight in the filled states and at the Fermi level can be too high.", "These states are calculated without spin–orbit coupling, which would split Se 4p."], "structure": {"cell": {"a": 6.967, "b": 12.057, "c": 6.912, "beta": 109.64}, "sites": [["Y", "4i", 0.2379, 0, 0.7434], ["Y", "8j", 0.2467, 0.1618, 0.2551], ["Zn", "2a", 0, 0, 0], ["Se", "4g", 0, 0.3342, 0], ["S", "2d", 0, 0.5, 0.5], ["S", "4h", 0, 0.1714, 0.5]], "relaxed_in": "r²SCAN", "starting_structure": "a calculated one from the Alexandria database"}, "values": {"filled_shells": {"Y 4d": {"electrons_per_atom": 2.2, "centre_eV": null, "lower_mark_eV": null, "upper_mark_eV": -0.5}, "Zn 3d": {"electrons_per_atom": 9.9, "centre_eV": -7.28, "lower_mark_eV": -7.3, "upper_mark_eV": -7.2}, "Se 4p": {"electrons_per_atom": 4.6, "centre_eV": -4.85, "lower_mark_eV": -6.1, "upper_mark_eV": -4.1}, "S 3p": {"electrons_per_atom": 4.7, "centre_eV": -5.3, "lower_mark_eV": -6.3, "upper_mark_eV": -4.3}}, "states_at_the_fermi_level_per_eV_per_atom": 0.34, "mean_states_per_eV_per_atom_in_ranges_from_the_fermi_level": {"−1.5 to 0 eV": 0.44, "−0.3 to 0 eV": 0.31, "0 to 0.3 eV": 0.39, "0 to 1.5 eV": 0.5}, "shares_at_the_fermi_level_percent": {"Y 4d": 77, "S 3p": 5, "Se 4p": 3, "the rest": 14}, "states_at_the_fermi_level_per_eV_per_atom_of_its_element": {"Y 4d": 0.53, "Zn 3d": 0.018, "Se 4p": 0.062, "S 3p": 0.071}}, "ground_state": {"method": "r²SCAN", "program": "our DFT code", "energy_above_hull_meV_per_atom": 10, "magnetic_order": "none"}, "notes_on_the_results": {"notes": ["Part of Y 4d lies far down, among the s bands, which pull its lower mark down to −9.6 eV, and can pull its centre too, which comes out at −3.21 eV, so neither is given as a value.", "Within 1.5 eV of the Fermi level the density of states, per eV and atom and averaged over about 0.1 eV, is highest (0.80) at −0.75 eV. It stays above half of that from −1.13 to −0.58 eV. Within 1.5 eV of the Fermi level it is lowest (0.14) at the lower end of that range."]}, "run_times": {"this_property": ["Our DFT code, r²SCAN single point with density of states (12 atoms, 6×6×6 k-mesh, 1,440-point k-mesh for the density of states): 53 s on 16 vCPUs (AMD EPYC)."]}}